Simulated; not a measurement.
{"formula": "Zr4ZnAs", "space_group": "P4/mcc", "property": "orbital make-up of the electronic states", "method": {"name": "r²SCAN, with Löwdin's projections of the states", "program": "our DFT code", "known_error": "In our tests on 61 crystals, our DFT code and VASP agreed within 0.05 eV on a centre and 1 point on a share nine times in ten, but another choice of orbitals often changes a share by 10 to 60% of itself, and typically moves a centre by 0.1 eV, or by 0.3 for an early metal's d and 0.7 for a metal's p."}, "notes": ["Our DFT code projects the states on free atoms' orbitals, made orthogonal by Löwdin's method, and our own script averages over energy, so counts and shares are approximate.", "A shell's centre is the mean energy of the middle 80% of its filled states, over all its element's atoms, and its marks are the means around their 10% and 90% points. Its count includes its share of the bonds, so a formally empty shell has one too.", "In our tests against measurement (in arXiv:1505.05245 and arXiv:2007.11150), r²SCAN put the d states of Zn and Cd 1.6 to 3.2 eV too high.", "Energies are from the Fermi level, and states are counted down to −17 eV. A shell may have gaps between its marks, so its centre is a mean and needn't be a level. Weight in a distant band can pull a mark far out, and the centre too.", "Densities of states are of both spins, and are converged to about 5%, except beside narrow peaks and in dips. Those at the Fermi level are averaged over about 0.1 eV, so beside a steep edge they take in its tail.", "The rest of the states lies in shells that aren't named, such as most elements' outer s, or in no orbital, as between the atoms. Most metals' empty p shells aren't projected on, so their neighbours' counts and shares take in part of that weight."], "structure": {"cell": {"a": 6.591, "c": 5.504}, "sites": [["Zr", "8m", 0.1556, 0.3473, 0], ["Zn", "2a", 0, 0, 0.25], ["As", "2c", 0.5, 0.5, 0.25]], "relaxed_in": "r²SCAN", "starting_structure": "a calculated one from the Alexandria database"}, "values": {"filled_shells": {"Zr 4d": {"electrons_per_atom": 3.2, "centre_eV": -1.39, "lower_mark_eV": -4.4, "upper_mark_eV": -0.3}, "Zn 3d": {"electrons_per_atom": 9.9, "centre_eV": -7.04, "lower_mark_eV": -7.3, "upper_mark_eV": -6.8}, "As 4s": {"electrons_per_atom": 1.5, "centre_eV": -11.93, "lower_mark_eV": -13.4, "upper_mark_eV": -7.2}, "As 4p": {"electrons_per_atom": 3.6, "centre_eV": -4.12, "lower_mark_eV": -6.3, "upper_mark_eV": -1.7}}, "states_at_the_fermi_level_per_eV_per_atom": 0.76, "mean_states_per_eV_per_atom_in_ranges_from_the_fermi_level": {"−1.5 to 0 eV": 1.11, "−0.3 to 0 eV": 0.85, "0 to 0.3 eV": 0.63, "0 to 1.5 eV": 0.64}, "shares_at_the_fermi_level_percent": {"Zr 4d": 80, "As 4p": 2, "Zn 3d": 1, "the rest": 16}, "states_at_the_fermi_level_per_eV_per_atom_of_its_element": {"Zr 4d": 0.92, "Zn 3d": 0.027, "As 4s": 0.016, "As 4p": 0.1}}, "ground_state": {"method": "r²SCAN", "program": "our DFT code", "energy_above_hull_meV_per_atom": 52, "magnetic_order": "none"}, "notes_on_the_results": {"notes": ["Within 1.5 eV of the Fermi level the density of states, per eV and atom and averaged over about 0.1 eV, is highest (1.49) at −1.05 eV. It stays above half of that from −1.63 to +0.03 eV, which reaches beyond those 1.5 eV. Within 1.5 eV of the Fermi level it is lowest (0.54) at +0.45 eV."]}, "run_times": {"this_property": ["Our DFT code, r²SCAN single point with density of states (12 atoms, 252 k-points, 1,200-point k-mesh for the density of states): 25 s on 16 vCPUs (AMD EPYC)."]}}